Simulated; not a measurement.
{"material": "amorphous In₇₄Hf₂₁Sn₅ oxide", "nominal_atomic_percent": {"Hf": 7.98, "In": 28.14, "O": 61.98, "Sn": 1.9}, "how_its_cells_were_made": "The learned potential PET-MAD-S 1.6 cooled 6 melts of about 100 atoms (starting temperature 4200 to 4300 K) at 92 to 820 K/ps, with its pressure corrected to DFT's, to 45% of their starting temperature, and then to 300 K in a few ps. VASP, in r²SCAN+rVV10 without spin, then relaxed each glass's atoms and volume at 0 K. Springs kept the hot anions from pairing. So fast a quench leaves more disorder than a real glass has, and the composition may really crystallise or unmix.", "cell": "Number 1 of 6. One cell's values scatter about the glass's.", "atoms_in_the_cell": {"Hf": 8, "In": 28, "O": 62, "Sn": 2}, "structure": {"method": "A learned potential's quench, last relaxed in r²SCAN+rVV10 by our DFT code.", "cubic_cell_side_angstrom": 11.028, "positions_angstrom": {"Hf": [[10.63, 3.34, 6.43], [10.69, 1.25, 9.12], [5.77, 4.27, 7.68], [0.13, 6.42, 5.27], [9.13, 10.13, 1.09], [0.71, 9.13, 10.26], [8.05, 1.38, 7.05], [3.12, 7.85, 4.72]], "In": [[5.13, 1.58, 9.4], [7.35, 9.95, 9.06], [9.04, 6.65, 11.03], [0.03, 3.74, 0.7], [0.79, 6.85, 1.8], [5.11, 10.33, 6.81], [8.47, 6.54, 7.69], [6.23, 0.07, 1.72], [1.14, 0.35, 1.57], [6.32, 7.68, 1.95], [2.58, 1.53, 7.02], [5.47, 2.69, 4.67], [6.27, 5.71, 4.58], [3.56, 5.33, 2.41], [0.71, 10.19, 4.55], [2.06, 9.38, 7.56], [4.43, 7.69, 9.48], [9.94, 9.25, 7.13], [8.75, 4.61, 2.94], [9.32, 1.34, 3.47], [8.93, 8.29, 4.09], [1.4, 3.11, 3.42], [3.63, 0.41, 3.74], [7.78, 2.35, 10.92], [3.44, 9.02, 1.56], [6.02, 5.04, 0.21], [2.8, 4.72, 6.39], [3.71, 2.35, 1.12]], "O": [[9.41, 0.05, 8.11], [9.45, 7.33, 6.03], [1.41, 10.95, 6.34], [1.56, 3.18, 5.57], [7.18, 1.06, 9.08], [3.37, 0.26, 1.57], [5.29, 9.42, 2.47], [5.7, 1.66, 0.44], [7.05, 6.88, 0.09], [10.07, 5.55, 1.4], [4.91, 5.62, 9.18], [7.39, 10.16, 0.09], [2.73, 7.26, 2.65], [4.95, 7.27, 4.54], [7.1, 10.68, 6.64], [0.12, 5.26, 7.09], [6.34, 3.54, 9.51], [2.48, 5.83, 8.25], [9.87, 8.53, 0.15], [1.49, 4.86, 2.23], [3.96, 4.5, 0.46], [10.8, 7.42, 3.52], [10.27, 3.01, 2.68], [9.73, 9.92, 5.18], [9.37, 1.87, 5.45], [8.2, 0.99, 1.74], [4.14, 1.17, 5.61], [6.93, 5.63, 6.81], [9.86, 2.46, 10.56], [9.59, 5.76, 9.25], [8.02, 9.08, 2.44], [0.84, 2.34, 7.88], [4.8, 4.51, 5.68], [3.78, 3.46, 7.81], [1.14, 4.4, 10.02], [7.74, 4.11, 1.0], [1.43, 9.29, 1.12], [0.27, 8.1, 8.37], [0.92, 7.02, 10.73], [10.42, 10.69, 2.72], [1.52, 2.36, 1.25], [4.55, 7.65, 0.5], [1.53, 1.0, 3.65], [1.14, 8.27, 5.75], [2.66, 9.59, 3.75], [6.47, 2.59, 6.77], [3.96, 0.39, 8.18], [9.37, 2.72, 7.88], [2.15, 6.01, 4.96], [8.53, 8.42, 8.45], [7.17, 3.84, 4.14], [5.64, 1.03, 3.45], [7.87, 6.57, 3.49], [5.61, 9.04, 8.5], [3.31, 2.37, 10.08], [3.71, 8.91, 6.37], [10.21, 4.67, 4.8], [10.67, 11.0, 10.99], [0.98, 10.71, 8.96], [5.59, 5.69, 2.35], [2.66, 8.74, 9.47], [3.67, 3.22, 3.14]], "Sn": [[0.57, 6.08, 8.95], [3.13, 4.34, 9.62]]}}, "density": {"method": "The volume that VASP's r²SCAN+rVV10 gave after the learned potential's quench.", "known_error": "It was 4% from the measured density (root mean square) in 45 oxide glasses and dense films.", "g_per_cm3": 7.27}, "thermal_conductivity": {"method": "Calculated by the harmonic theory of Allen and Feldman, in r²SCAN+rVV10 without spin, by our plane-wave PAW DFT code. That relaxed the cell's atoms again at its volume, to 0.003 eV/Å, and found its force constants by perturbation theory, at 500 eV and Γ. They were interpolated to 4×4×4 wavevectors, with the long-ranged forces of the Born charges. A mode's diffusivity sums its couplings to the others by the heat flux, and we gave that sum's delta function a Gaussian's standard deviation of 1 meV, which is four spacings of the lower half of the modes. The modes have Bose–Einstein statistics, and the structure is frozen at every temperature. Anharmonicity, the long free paths of sound waves, any electrons' heat and a film's interfaces are left out.", "known_error": "It usually reads low, and it failed its check on films. For about 55 bulk oxide glasses at room temperature, it gave a median 0.8 of the measured value, and 0.65 to 1.1 for eight in ten. About a quarter of those were measured as diffusivities, which we multiplied by our own heat capacities. For 19 oxide and nitride films the median was 0.8 too, but that range was 0.5 to 1.6, and it predicted the changes between one laboratory's films no better than assuming none. In–Zn and In–Ga–Zn oxides read 0.45 to 0.75, and no oxide of Hf or Zr could be checked. Other temperatures are nearly unchecked, and the cold values can be much lower still, as Si₃N₄'s was at 100 K.", "at_300_k_w_per_m_k": 0.768, "along_x_y_and_z_at_300_k_w_per_m_k": [0.786, 0.725, 0.793], "by_temperature_w_per_m_k": {"100 K": 0.422, "150 K": 0.557, "200 K": 0.654, "250 K": 0.721, "300 K": 0.768, "400 K": 0.824, "500 K": 0.855, "600 K": 0.873}}, "dielectric_response": {"method": "Perturbation theory in r²SCAN+rVV10 by our DFT code, on a shifted 2×2×2 mesh, with the ions' part from the harmonic modes at Γ. One soft mode can dominate that part in a cell.", "known_error": "These weren't themselves checked against measurements. In 356 oxide cells both constants were a median 2% above those of a method in VASP, whose static constant erred by about 25% against measured oxides. That one was 1.6 to 1.8 times too high for five of nine films with much La or Zr, and only 0.4 to 0.6 of the four highest measured constants, those of Nb₂O₅, SrTa₂O₆, LaLuO₃ and a bismuth borate.", "electronic_dielectric_constant": 4.33, "static_dielectric_constant": 16.2, "mean_born_charges_e": {"Hf": 4.84, "In": 3.29, "O": -2.24, "Sn": 4.01}}, "notes_on_the_results": {"remarks": ["2 of the 6 melts showed Bragg peaks at first, and ended amorphous only when cooled again, faster."]}, "run_times": ["r²SCAN+rVV10 relaxation, perturbation theory with a field and Allen–Feldman sums in our DFT code (100 atoms): 664 s on 16 vCPUs (AMD EPYC)."]}